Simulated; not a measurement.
{"formula": "RbAcHgO3", "space_group": "P2_1/m", "property": "band gap", "method": {"name": "HSE06, without phonons or spin–orbit coupling, but for the values that name the coupling", "program": "dft", "known_error": "In our tests on 150 semiconductors to which it gave 1 to 4 eV, HSE06 missed the measured gap by 0.3 eV on average, and was up to about 1 eV too narrow in ionic ones."}, "notes": ["The change that spin–orbit coupling makes to the gap is from HSE06 made self-consistent with it.", "In our tests on 16 gaps under 4 eV, HSE06 with the coupling was 0.2 eV narrower than measured on average, and it can be 1 eV narrower in an ionic crystal.", "Coordinates of k are in the reciprocal axes of the conventional cell."], "values": {"band_gap_eV": 3.78, "gap_type": "indirect", "valence_top_at": "zone-boundary point k = (0, 0.5, 0.5)", "conduction_bottom_at": "Γ", "least_direct_gap_eV": 3.93, "least_direct_gap_at": "zone-boundary point k = (0, 0, 0.5)", "band_gap_with_spin_orbit_eV": 3.64, "least_direct_gap_with_spin_orbit_eV": 3.68}, "structure": {"cell": {"a": 7.27, "b": 3.95, "c": 9.882, "beta": 103.44}, "sites": [["Rb", "2e", 0.027, 0.25, 0.3354], ["Hg", "2e", 0.2743, 0.25, 0.9972], ["Ac", "2e", 0.4754, 0.25, 0.6631], ["O", "2e", 0.2189, 0.25, 0.7941], ["O", "2e", 0.334, 0.25, 0.2026], ["O", "2e", 0.6633, 0.25, 0.4804]], "relaxed_in": "r²SCAN", "starting_structure": "a calculated one from the Alexandria database"}, "ground_state": {"method": "r²SCAN", "program": "dft", "energy_above_hull_meV_per_atom": 52, "band_gap_eV": 2.8, "band_gap_with_spin_orbit_eV": 2.7, "magnetic_order": "none"}, "run_times": {"this_property": ["HSE06 single point with band energies (12 atoms, 36 k-points, bands at 7 k-points): 36 s on 32 vCPUs (Intel Xeon).", "HSE06 single point with band energies (12 atoms, 18 k-points, bands at 1 k-point): 8 s on 16 vCPUs (AMD EPYC).", "HSE06+SOC single point with band energies (12 atoms, 18 k-points, bands at 1 k-point): 6.2 min on 32 vCPUs (Intel Xeon).", "Together these used 3.7 vCPU-hours."]}}